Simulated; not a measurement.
{"formula": "Ni13Ir3", "space_group": "Amm2", "property": "electric field gradients and quadrupole couplings", "method": {"name": "r²SCAN", "program": "our DFT code", "known_error": "These runs use our DFT code's usual PAW data, as the ground state did."}, "notes": ["The gradients are for atoms at rest. Vzz is the tensor's principal value of largest size. A coupling is the size of eQVzz/h, for the isotope's tabulated quadrupole moment Q (Stone, IAEA, INDC(NDS)-0833, 2021). A site's number counts its element's sites in the structure's order.", "Spin–orbit coupling is left out, which can move the gradients at and beside Ir. In our tests it moved some heavy elements' by next to nothing, and Bi's in Bi₂Se₃ by over half.", "The gradients are those of the magnetic state, whose order, uneven filling of the orbitals or slight distortion can give a site a gradient or an asymmetry that the structure's symmetry forbids. Where it makes a site's atoms differ, the largest is given. An NQR line leaves out the hyperfine field of that order, which would split it.", "The remaining notes are on the crystal's structure and ground state.", "The magnetic orders were compared without spin–orbit coupling, which is strong on Ir, and can change which is lowest.", "r²SCAN can give a metal moments that are too large, or that the real one lacks, and can choose the wrong order."], "caution": "Some of these results are doubtful; see the notes after them.", "structure": {"cell": {"a": 7.144, "b": 7.141, "c": 7.142}, "sites": [["Ni", "2a", 0, 0, 0], ["Ni", "2a", 0, 0, 0.4886], ["Ni", "2b", 0.5, 0, 0.4917], ["Ni", "4c", 0.2473, 0, 0.2485], ["Ni", "4d", 0, 0.2452, 0.2451], ["Ni", "4e", 0.5, 0.246, 0.2456], ["Ni", "8f", 0.2463, 0.2487, 0.495], ["Ir", "2b", 0.5, 0, 0.9997], ["Ir", "4c", 0.2456, 0, 0.7422]], "relaxed_in": "r²SCAN", "starting_structure": "a calculated one from the Alexandria database"}, "values": {"sites": {"Ni1": {"Vzz_1e21_V_per_m2": 2.15, "asymmetry": 0.16, "isotope": "61Ni", "quadrupole_coupling_size_MHz": 8.42, "highest_NQR_line_MHz": 4.23}, "Ni2": {"Vzz_1e21_V_per_m2": -2.44, "asymmetry": 0.53, "isotope": "61Ni", "quadrupole_coupling_size_MHz": 9.55, "highest_NQR_line_MHz": 4.99}, "Ni3": {"Vzz_1e21_V_per_m2": 2.94, "asymmetry": 0.06, "isotope": "61Ni", "quadrupole_coupling_size_MHz": 11.5, "highest_NQR_line_MHz": 5.77}, "Ni4": {"Vzz_1e21_V_per_m2": -3.49, "asymmetry": 0.55, "isotope": "61Ni", "quadrupole_coupling_size_MHz": 13.7, "highest_NQR_line_MHz": 7.16}, "Ni5": {"Vzz_1e21_V_per_m2": 2.17, "asymmetry": 0.28, "isotope": "61Ni", "quadrupole_coupling_size_MHz": 8.51, "highest_NQR_line_MHz": 4.31}, "Ni6": {"Vzz_1e21_V_per_m2": -1.36, "asymmetry": 0.28, "isotope": "61Ni", "quadrupole_coupling_size_MHz": 5.31, "highest_NQR_line_MHz": 2.69}, "Ni7": {"Vzz_1e21_V_per_m2": -1.44, "asymmetry": 0.67, "isotope": "61Ni", "quadrupole_coupling_size_MHz": 5.64, "highest_NQR_line_MHz": 3.03}, "Ir1": {"Vzz_1e21_V_per_m2": -2.26, "asymmetry": 0.13, "Vzz_axis": "along c", "isotope": "191Ir", "quadrupole_coupling_size_MHz": 44.7, "highest_NQR_line_MHz": 22.4}, "Ir2": {"Vzz_1e21_V_per_m2": 3.87, "asymmetry": 0.48, "Vzz_axis": "at 73° to its shortest bond (to Ni)", "isotope": "191Ir", "quadrupole_coupling_size_MHz": 76.3, "highest_NQR_line_MHz": 39.6}}}, "ground_state": {"method": "r²SCAN", "program": "our DFT code", "energy_above_hull_meV_per_atom": 27, "magnetic_order": "ferromagnetic"}, "notes_on_the_results": {"notes": ["At Ir1, a coarser mesh of k-points changes the gradient by 16%.", "By Löwdin's projections in our DFT code, Ir1's d orbitals hold 8.04 electrons, and dxy + dx²−y² − (dxz + dyz)/2 − dz² is +0.05, with z along the axis of Vzz; Ir2's d orbitals hold 8.09 electrons, and dxy + dx²−y² − (dxz + dyz)/2 − dz² is −0.03, with z along the axis of Vzz. These counts move charge from anions to cations, so they compare only between sites with like neighbours, and to about 0.03 electron. A positive imbalance makes Vzz more positive, but uneven p orbitals, which aren't counted, often outweigh it.", "The gradient at Ir1 and Ir2 is less sure than the known error says.", "The gradient at Ni1, Ni2, Ni3, Ni4, Ni5, Ni6 and Ni7 is less sure than the known error says. In our repeats of gradients over 0.3 × 10²¹ V/m² that passed our other checks, our DFT code's and VASP's sizes differed by over a quarter at 17 of 48 sites of Ni, against 4% of the sites of most other elements.", "At Ni1, Ni2, Ni3, Ni4, Ni5, Ni6 and Ni7, a coarser mesh of k-points may change the gradient by up to a quarter, or by 0.04 × 10²¹ V/m² where it is small."]}, "run_times": {"this_property": ["Our DFT code, r²SCAN single point with electric field gradients (16 atoms, 972 k-points, spin-polarised): 6.1 min on 16 vCPUs (Intel Xeon).", "Our DFT code, r²SCAN single point with electric field gradients on a coarser k-mesh as a check (16 atoms, 500 k-points, spin-polarised): 2.1 min on 16 vCPUs (Intel Xeon).", "Our DFT code, r²SCAN single point (16 atoms, 500 k-points, spin-polarised): 2.9 min on 16 vCPUs (AMD EPYC).", "Together these used 3.0 vCPU-hours."]}}